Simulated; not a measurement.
{"formula": "Bi2AsS2", "space_group": "C2/m", "property": "point defect", "of": {"defect": "Cl on S's site", "site": ["S", "4i", 0.4737, 0, 0.7634]}, "method": {"name": "DD-RSH-CAM supercell at one k-point, with the atoms held where r²SCAN+rVV10 left them after a search in PBEsol, and corrected for its size", "program": "VASP 6.6.1, with our DFT code for the band gap and the permittivities, and pydefect 0.10.1 for the correction", "known_error": "Seventeen donors' levels were 0.19 eV from measured ones on average, but the six deeper than 0.1 eV were 0.4 off and the worst 1.7."}, "notes": ["Those differ slightly, which adds to the error of any difference between the runs, and can by itself fail a check.", "VASP then ran DD-RSH-CAM on two of the defect's structures and on the perfect cell, with the atoms held. Those are the states that were stable in r²SCAN or might become so, and the hybrid hasn't tested any other charge. The valence-band top is the perfect cell's highest level, moved by r²SCAN's step from its k-point to the true top, and the gap of 0.6 eV is DD-RSH-CAM's by our DFT code. Spin–orbit coupling is left out, and may narrow that gap by up to about 1 eV. DD-RSH-CAM's share of exact exchange falls from 100% at short range to 7% at long range, which is the inverse of the crystal's electronic permittivity, and is half way between at 0.4 Å.", "Only the nearest neighbours are listed, so longer bonds may be left out.", "A shallow level's depth isn't the hybrid's own, since the model takes its mass and permittivity from the study in r²SCAN.", "The remaining notes are on the crystal's structure and ground state.", "Without spin–orbit coupling, the gap in r²SCAN+rVV10 of a compound of Pb, Bi or Po can be far wider than the real one, as it is in PbTe and Bi₂Te₃.", "With spin–orbit coupling a gap in r²SCAN+rVV10 is usually too narrow, so it needn't be nearer the real one than the gap without."], "caution": "Some of these results are doubtful; see the notes after them.", "values": {"host_band_gap_eV": 0.55, "stable_charges": [1, 0], "transition_levels": [{"charges": "+1/0", "above_valence_band_eV": 0.55, "below_conduction_band_eV": 0.0, "kind": "shallow donor"}]}, "structure": {"cell": {"a": 10.841, "b": 4.057, "c": 12.699, "beta": 112.94}, "sites": [["Bi", "4i", 0.087, 0, 0.3975], ["Bi", "4i", 0.2736, 0, 0.8331], ["As", "4i", 0.1152, 0, 0.0088], ["S", "4i", 0.3317, 0, 0.4211], ["S", "4i", 0.4737, 0, 0.7634]], "relaxed_in": "r²SCAN+rVV10", "starting_structure": "a calculated one, made by putting other elements into a structure from the Materials Project or the Crystallography Open Database and relaxing it with the learned potential PET-OMat"}, "ground_state": {"method": "r²SCAN+rVV10", "program": "our DFT code", "energy_above_hull_meV_per_atom": 15, "magnetic_order": "none"}, "notes_on_the_results": {"notes": ["Charges from +1 to −1 were calculated, in a supercell of 50 atoms whose images lie 10.8 Å apart. There, at one mean-value k-point, away from Γ, VASP relaxed twelve defect structures with PBEsol, and then, with r²SCAN+rVV10, the best at each charge that the defect held. A relaxation stops, often at its first step in the second functional, once it is predicted to gain under 4 meV more in the first or 8 meV in the second, and that gain is counted. One that runs out of steps may have up to 50 meV left. The size correction (after Kumagai and Oba) uses a static permittivity of 17 to 65 by axis, from our DFT code's perturbation theory with r²SCAN. That functional gives this crystal a direct gap of only 0.53 eV, so the permittivity is a rough one, from a coarse k-mesh that avoids the points of high symmetry. Of two sites it is on the one that is lowest at a charge of +1, by 0.10 eV in PBEsol. Its other charges were started only there, and on another site its levels may differ.", "As the Fermi level rises through the gap, the defect's charge goes from +1 to 0. (+1/0) is shallow: no deeper state of its electron was found, and a hydrogen-like model with a calculated band mass of 0.28 free-electron masses binds it by under 0.01 eV. No negative state was found to be stable in the gap.", "Counting from the valence-band top, the study from r²SCAN+rVV10's energies, in HSE06's gap of 0.7 eV, has (+1/0) shallow, under 0.01 eV from the conduction-band bottom by a hydrogen-like model.", "At a charge of +1, it has 3 Bi at 2.93 Å and 2 As at 3.51 Å, where S had 3 Bi at 2.64 to 2.77 Å and 2 As at 3.53 Å.", "In DD-RSH-CAM some of the charge is in a band at a charge of 0, so that state is left out.", "At a charge of −1 the extra electrons spread widely from each of the search's usual starting structures that settled in PBEsol, whose conduction band lies too low. So four distorted starting structures were relaxed again at a k-point where that band lies 0.60 eV higher. The lowest structure that kept those electrons localised was relaxed in r²SCAN+rVV10 at the usual k-point, and kept them there too.", "These further numbers aren't settled. A state at a charge of 0 isn't counted, since some of the charge is in a band. If it is counted, then by DD-RSH-CAM's own states, at +1 and 0, (+1/0) lies 0.38 eV inside the conduction band. The energy of so spread an electron depends on the cell. At its one k-point, the perfect crystal's lowest empty level lies 0.60 eV above the conduction-band bottom, and the electron gains up to 0.12 eV by exchange with itself."]}, "run_times": {"this_property": ["Our DFT code, r²SCAN DFPT permittivity and Born charges with their ground state (10 atoms, 180 k-points, further k-points of its own for the field's response): 2.2 min on 16 vCPUs (AMD EPYC).", "Our DFT code, RPA@r²SCAN dielectric matrix at one q-point with its ground state (10 atoms, 3 k-points, 1,073 empty bands, 150 eV screening cutoff): 22 s on 16 vCPUs (AMD EPYC).", "Our DFT code, DD-RSH-CAM single point (10 atoms, 100 k-points): 2.9 min on 16 vCPUs (AMD EPYC).", "Our DFT code, DD-RSH-CAM's screened stand-in single point with band energies (10 atoms, 100 k-points, bands at 5 k-points): 6.4 min on 16 vCPUs (Intel Xeon).", "Our DFT code, r²SCAN single point, 2 runs (10 atoms): 8 s (36 k-points) and 12 s (180 k-points) on 4 vCPUs (Intel Xeon).", "Our DFT code, r²SCAN single point with band energies, 3 runs (10 atoms): from 14 s (100 k-points, bands at 4 k-points) to 22 s (108 k-points, bands at 39 k-points) on 4 vCPUs, summing to 58 s.", "Our DFT code, HSE06 single point with band energies (10 atoms, 100 k-points, bands at 5 k-points): 4.3 min on 16 vCPUs (AMD EPYC).", "Our DFT code, r²SCAN DFPT permittivity and Born charges with their ground state (10 atoms, 40 k-points): 2.0 min on 16 vCPUs (AMD EPYC).", "Our DFT code, r²SCAN DFPT Γ-point phonons with their ground state (10 atoms, 40 k-points): 7.0 min on 16 vCPUs (AMD EPYC).", "pydefect, finite-size charge corrections, 13 runs: 2 to 4 s each on 4 vCPUs, summing to 32 s.", "Its runs, timed or not, include those on the perfect crystal, and the semilocal search for the defect's structures."]}}